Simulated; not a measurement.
{"formula": "CrMn3N", "space_group": "Pmn2_1", "property": "magnetic ground state among collinear orders", "method": {"name": "r²SCAN", "program": "dft", "known_error": "On metals of V to Ni other than oxides and halides in our tests, it told rightly whether a magnet has a net moment or is an antiferromagnet in 82 of 96, made strong magnets' net moments 14% too large on average, and gave moments to 13 of 22 that have no magnetic order. Its competing phases and elements may have used any of our builds. Put on one zero, their energies agreed within 0.13 meV per atom in nine of ten, but about one magnetic run in fifty ended in another state."}, "notes": ["The moments are spins alone, and a site's is that within a sphere whose radius is about 0.4 of its atom's shortest bond.", "A label such as Mn1 counts that element's sites, in the structure's order.", "The polarisation is averaged over about 0.1 eV.", "Moments that are too large can reverse the polarisation's sign, as they do in iron.", "In our tests r²SCAN made most magnetic metals' net moments too large, a few by over half. A weak moment can be several times too large, and even a large one may not be real.", "r²SCAN's large moments on Mn made several metals' volumes over 5% too large in our tests."], "caution": "Some of these results are doubtful; see the notes after them.", "values": {"magnetic_order": "ferrimagnetic", "kind_of_order_is_decided_in_this_method": false, "net_moment_μB_per_formula_unit": 0.27, "magnetisation_T": 0.051, "site_moments_μB": {"Cr": -2.46, "Mn1": -3.08, "Mn2": 3.21, "N": -0.06}, "spin_polarisation_at_fermi_level_percent": 22, "list_of_orders": [{"order": "Cr opposed to Mn (spins opposed in all of the Cr–Mn2 pairs at 2.72 Å, none of the Mn1–Mn2 pairs at 2.72 Å, all of the Cr–Mn2 pairs at 2.82 Å, all of the Cr–Mn1 pairs at 3.94 Å and none of the bridged Mn2–Mn2 pairs at 4.03 Å)", "energy_meV_per_magnetic_atom": 0}, {"order": "the ground state's order (spins opposed in all of the Cr–Mn2 pairs at 2.72 Å, all of the Mn1–Mn2 pairs at 2.72 Å, all of the Cr–Mn2 pairs at 2.82 Å, none of the Cr–Mn1 pairs at 3.94 Å and none of the bridged Mn2–Mn2 pairs at 4.03 Å)", "energy_meV_per_magnetic_atom": 2.7}, {"order": "spins opposed in half of the Cr–Mn2 pairs at 2.72 Å, half of the Mn1–Mn2 pairs at 2.72 Å, half of the Cr–Mn2 pairs at 2.82 Å, all of the Cr–Mn1 pairs at 3.94 Å and none of the bridged Mn2–Mn2 pairs at 4.03 Å", "energy_meV_per_magnetic_atom": 17.6}, {"order": "spins opposed in half of the Cr–Mn2 pairs at 2.72 Å, half of the Mn1–Mn2 pairs at 2.72 Å, half of the Cr–Mn2 pairs at 2.82 Å, all of the Cr–Mn1 pairs at 3.94 Å and all of the bridged Mn2–Mn2 pairs at 4.03 Å", "energy_meV_per_magnetic_atom": 99}]}, "structure": {"cell": {"a": 5.724, "b": 4.784, "c": 4.531}, "sites": [["Cr", "2a", 0, 0.1777, 0], ["Mn", "2a", 0, 0.8242, 0.4797], ["Mn", "4b", 0.2504, 0.6905, 0.9772], ["N", "2a", 0, 0.496, 0.7304]], "relaxed_in": "r²SCAN", "starting_structure": "a calculated one from the Alexandria database"}, "ground_state": {"method": "r²SCAN", "program": "dft", "energy_above_hull_meV_per_atom": 92}, "notes_on_the_results": {"notes": ["Another order lies about as low in the rougher runs, and the net moment is small, so the kind of order isn't decided.", "By their coarse meshes of k-points, the list's energies can be several meV off.", "Spins are opposed in all of the Cr–Mn2 pairs at 2.67 Å and in all of the Mn1–Mn2 pairs at 2.73 Å. The pairs that N bridges at over 140° are Cr–N–Mn at 3.89 Å (177°), all parallel; and Mn–N–Mn at 4.08 Å (179°), all parallel.", "This is the lowest state found from 62 collinear starts. The list's distances and energies, per Cr or Mn atom, are from rougher runs with fewer k-points, on the structure relaxed from parallel spins. With the two compared states relaxed and with the full k-points, this state lies 10.6 meV per Cr or Mn atom below the state that parallel spins led to. The order that is lowest in the list ends 10.6 meV per Cr or Mn atom above this one. Some spins of a parallel start turned over by themselves, so there is no relaxed parallel state to compare with. The list leaves out further states, from +24 up.", "By our own fit to the orders' energies, the couplings compete. So a non-collinear order, which this search leaves out, may be lower.", "This order ends lower than in the list, after a relaxation that shifts atoms by up to 0.09 Å."]}}